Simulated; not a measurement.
{"material": "amorphous Ga₀.₉Y₀.₁O₁.₅ on monolayer WSe₂", "family": "amorphous insulators on monolayer channels", "design": {"channel": "WSe2", "host": "Ga", "guest": "Y", "share": 0.1, "nitrogen": 0}, "what": "one periodic stack of amorphous Ga₀.₉Y₀.₁O₁.₅ and monolayer WSe₂, with two interfaces", "formula": "Ga52W12Y6H8O91Se24", "method": "A stack is periodic, with one perfect trigonal prismatic sheet of 12 formula units between the two faces of a film of the insulator. The film was melted and quenched alone by the learned potential PET-MAD, with every mass set to 25 u, and four hydrogens on each face, which extra anions balance (two H₂O in an oxide). Restraints kept it within 21 Å, the anions apart, and each hydrogen on an anion near its face. That potential, with D3's dispersion, laid the sheet on the film and set the stack's height. Then r²SCAN+rVV10 relaxed its atoms for up to about eight steps at Γ, and r²SCAN at one other k-point lined up the sheet and the film's middle by the potentials at their atoms. The insulator's edges are medians over 6 cells of the glass alone, which PET-MAD quenched and r²SCAN relaxed. They are from PBE0 with 1/ε∞ of exact exchange, in one snapshot of PET-MAD's zero-point and 300 K vibrations. The sheet is cut from the 2H crystal, as r²SCAN+rVV10 relaxes that. Its edges are the free sheet's in HSE06, each moved as spin–orbit coupling moves r²SCAN's. The code is our DFT code, but for the crystal, the spin–orbit shifts and the glass's ε∞, which are VASP's.", "check_against_measurements": {"summary": "This method failed its check, against 20 barriers for holes by photoemission on MoS₂ and WS₂ of one or more layers. A change of insulator was 1.31 eV off (root mean square), where 0.5 was allowed and predicting no change gives 1.28. The values were 1.0 eV off, and the worst, one each of TiO₂ and ZnO, 2.5 eV. Three changes of channel on silica were 0.95 eV off, against 0.57. Six conduction edges by internal photoemission were from 0.4 eV too low to 1.4 eV too high. These figures are from before hydrogen was tethered to the anions in the melt. The channel's gap, which the barrier for electrons subtracts, is unchecked, as are the density, the permittivity and the bonds.", "properties": {}}, "caveats": ["The barriers rest on the dipoles of the film's faces, which the potential and the assumed amount of hydrogen set, and the standard errors leave that out. The potential feels no long-range field, and nothing keeps a film unpolarised. So a stack's barriers are for the film's middle, between faces whose own can differ by 2 eV. An insulator that is grown on a sheet may meet it quite differently, and its screening of the sheet's gap isn't included.", "A stack has a gap if r²SCAN gives it over 0.3 eV at its one k-point. The others are averaged in, and the mean is unsound if they are the majority.", "By our own rule, a cell is partly crystallised if its cations' strongest Bragg peak is over half a perfect crystal's. Glassy ones have 0.15 to 0.4 of it, and some lie between.", "The hybrid's gaps of these glasses can miss those of real films by about 2 eV either way. Silica's is 9.9 eV against a measured 8.9 (Afanas'ev and Stesmans, 2000).", "The quick quench leaves defects in some films, such as molecules of water, or silicon with under four anions."], "this_stack": {"electron_barrier_ev": -0.62, "hole_barrier_ev": 3.726, "r2scan_gap_at_one_k_point_ev": 1.346}, "mean_of_all_stacks": {"electron_barrier_ev": -0.143, "hole_barrier_ev": 3.255, "percent_with_a_gap": 100.0}, "partly_crystallised": false, "strongest_bragg_peak_of_the_cations": 0.288, "closest_pair_across_without_hydrogen": {"atoms": "Se–O", "angstrom": 2.96}, "hydrogens_on_no_anion": 0, "quench_ps": 15.3, "structure_from_learned_potential": {"lattice_angstrom": [[11.424, 0.0, 0.0], [-5.712, 9.894, 0.0], [0.0, 0.0, 26.228]], "sites_fractional": [["W", 0.1424, 0.6553, 0.0593], ["Se", 0.8089, 0.3219, 0.9959], ["Se", 0.8084, 0.3218, 0.1227], ["W", 0.3069, 0.9869, 0.0593], ["Se", 0.9754, 0.6558, 0.9963], ["Se", 0.9757, 0.6538, 0.1234], ["W", 0.1427, 0.1558, 0.0599], ["Se", 0.8099, 0.8218, 0.9975], ["Se", 0.8087, 0.8215, 0.1244], ["W", 0.3094, 0.489, 0.0594], ["Se", 0.9755, 0.1544, 0.9967], ["Se", 0.9767, 0.1568, 0.1232], ["W", 0.4758, 0.8212, 0.0598], ["Se", 0.1431, 0.4886, 0.9955], ["Se", 0.143, 0.4898, 0.1225], ["W", 0.4741, 0.3219, 0.0595], ["Se", 0.1408, 0.9881, 0.9964], ["Se", 0.1427, 0.989, 0.1236], ["W", 0.6426, 0.6552, 0.0603], ["Se", 0.3085, 0.322, 0.9956], ["Se", 0.3088, 0.3226, 0.1235], ["W", 0.8098, 0.988, 0.0607], ["Se", 0.4774, 0.6555, 0.9962], ["Se", 0.4753, 0.6554, 0.1233], ["W", 0.643, 0.1555, 0.0591], ["Se", 0.3097, 0.8218, 0.996], ["Se", 0.3088, 0.8216, 0.123], ["W", 0.8092, 0.4886, 0.0596], ["Se", 0.4743, 0.1554, 0.9968], ["Se", 0.4741, 0.1525, 0.1214], ["W", 0.9753, 0.8214, 0.0606], ["Se", 0.6421, 0.4888, 0.9963], ["Se", 0.6414, 0.4868, 0.1229], ["W", 0.9762, 0.3229, 0.0595], ["Se", 0.6443, 0.9878, 0.9969], ["Se", 0.6415, 0.989, 0.1228], ["O", 0.7242, 0.3657, 0.6257], ["Ga", 0.061, 0.9811, 0.5785], ["Ga", 0.6536, 0.4506, 0.7918], ["O", 0.4267, 0.5907, 0.7589], ["O", 0.8408, 0.7428, 0.497], ["Ga", 0.1582, 0.579, 0.2851], ["Y", 0.031, 0.7815, 0.3321], ["O", 0.4504, 0.6612, 0.6627], ["Ga", 0.4219, 0.3917, 0.5893], ["O", 0.0063, 0.119, 0.3649], ["O", 0.6109, 0.8412, 0.2307], ["Ga", 0.6143, 0.559, 0.3985], ["O", 0.2685, 0.7524, 0.2627], ["O", 0.4129, 0.0101, 0.5593], ["Y", 0.4059, 0.1798, 0.7431], ["O", 0.9001, 0.2881, 0.3162], ["O", 0.2092, 0.3732, 0.8155], ["O", 0.2822, 0.8437, 0.446], ["O", 0.1835, 0.0176, 0.6332], ["O", 0.7179, 0.6464, 0.7897], ["O", 0.8035, 0.3594, 0.3986], ["O", 0.2339, 0.945, 0.7287], ["Ga", 0.0995, 0.4618, 0.5582], ["O", 0.4949, 0.9207, 0.7252], ["O", 0.7615, 0.9856, 0.3095], ["Ga", 0.9103, 0.4049, 0.4613], ["Ga", 0.8999, 0.7371, 0.6554], ["O", 0.5488, 0.7965, 0.8177], ["O", 0.5453, 0.2642, 0.2262], ["O", 0.5001, 0.553, 0.8674], ["Ga", 0.1436, 0.2122, 0.5208], ["Ga", 0.1367, 0.2699, 0.7605], ["Ga", 0.2168, 0.415, 0.4257], ["Ga", 0.0878, 0.0626, 0.4131], ["Ga", 0.5261, 0.1925, 0.3017], ["Ga", 0.3041, 0.5568, 0.7053], ["O", 0.9799, 0.2998, 0.6117], ["Ga", 0.348, 0.998, 0.4083], ["O", 0.5253, 0.035, 0.2755], ["Ga", 0.6738, 0.3287, 0.5546], ["O", 0.9904, 0.5901, 0.4758], ["O", 0.7286, 0.3294, 0.4869], ["Ga", 0.6592, 0.6062, 0.5191], ["O", 0.7551, 0.8711, 0.4188], ["O", 0.1202, 0.7675, 0.5476], ["Ga", 0.3779, 0.2665, 0.3762], ["O", 0.6983, 0.1712, 0.5711], ["Ga", 0.3888, 0.4633, 0.8143], ["O", 0.7418, 0.0082, 0.5225], ["Ga", 0.1093, 0.2593, 0.6399], ["O", 0.4877, 0.2895, 0.5523], ["O", 0.7157, 0.3582, 0.83], ["O", 0.1204, 0.4311, 0.2453], ["O", 0.2629, 0.9091, 0.3446], ["O", 0.1996, 0.0784, 0.5279], ["Y", 0.6738, 0.7295, 0.2739], ["O", 0.4637, 0.7824, 0.5388], ["O", 0.0855, 0.8007, 0.2446], ["O", 0.0311, 0.6894, 0.6639], ["O", 0.2254, 0.6622, 0.7282], ["Ga", 0.5719, 0.9826, 0.5524], ["O", 0.2343, 0.3196, 0.5866], ["Ga", 0.6199, 0.2633, 0.426], ["O", 0.9542, 0.2045, 0.7621], ["Ga", 0.5912, 0.0455, 0.6693], ["Ga", 0.8637, 0.1724, 0.5577], ["O", 0.9768, 0.52, 0.583], ["O", 0.5689, 0.6502, 0.3507], ["O", 0.2197, 0.5762, 0.5086], ["O", 0.9432, 0.8439, 0.7148], ["Ga", 0.6708, 0.0131, 0.2497], ["O", 0.0049, 0.5754, 0.3154], ["Ga", 0.9275, 0.229, 0.3777], ["Y", 0.617, 0.6973, 0.7147], ["O", 0.2237, 0.5875, 0.61], ["O", 0.0221, 0.8827, 0.4035], ["Ga", 0.3128, 0.8473, 0.7138], ["O", 0.7967, 0.6378, 0.3831], ["Ga", 0.1347, 0.69, 0.6089], ["O", 0.1968, 0.151, 0.7445], ["O", 0.7269, 0.6147, 0.673], ["O", 0.4951, 0.559, 0.5544], ["O", 0.0622, 0.1773, 0.2641], ["O", 0.7687, 0.1016, 0.4116], ["O", 0.9927, 0.8743, 0.8265], ["Ga", 0.8228, 0.0184, 0.4628], ["O", 0.4738, 0.1129, 0.6674], ["Ga", 0.64, 0.4248, 0.6689], ["O", 0.5153, 0.1373, 0.3706], ["O", 0.6917, 0.1139, 0.8037], ["O", 0.6608, 0.3606, 0.7311], ["Ga", 0.6416, 0.7087, 0.8495], ["Ga", 0.852, 0.7763, 0.4286], ["O", 0.3479, 0.5992, 0.4296], ["O", 0.9572, 0.4296, 0.7014], ["Ga", 0.9639, 0.2665, 0.2516], ["Ga", 0.9271, 0.6544, 0.5328], ["Ga", 0.6116, 0.437, 0.2523], ["O", 0.2845, 0.5584, 0.322], ["O", 0.4365, 0.1029, 0.8088], ["Ga", 0.59, 0.1741, 0.8435], ["O", 0.5721, 0.6093, 0.4613], ["Ga", 0.1117, 0.0021, 0.7025], ["O", 0.0408, 0.3782, 0.4157], ["Ga", 0.3846, 0.8833, 0.3072], ["O", 0.2658, 0.1136, 0.4123], ["O", 0.571, 0.9229, 0.6197], ["O", 0.6847, 0.3727, 0.303], ["Y", 0.2826, 0.3758, 0.2858], ["Ga", 0.948, 0.03, 0.3024], ["Ga", 0.6774, 0.9418, 0.3719], ["O", 0.7598, 0.6061, 0.2361], ["O", 0.4687, 0.3839, 0.655], ["Ga", 0.1804, 0.7115, 0.4877], ["O", 0.7453, 0.5278, 0.5509], ["Ga", 0.867, 0.08, 0.7115], ["O", 0.0056, 0.0899, 0.6716], ["O", 0.009, 0.1003, 0.4668], ["O", 0.9281, 0.8065, 0.5916], ["O", 0.471, 0.3762, 0.7847], ["O", 0.3031, 0.8309, 0.6399], ["O", 0.1896, 0.3746, 0.6968], ["Ga", 0.043, 0.6042, 0.7224], ["Ga", 0.414, 0.7408, 0.6086], ["O", 0.7625, 0.1583, 0.6913], ["O", 0.9386, 0.6037, 0.7734], ["O", 0.4926, 0.8478, 0.3563], ["O", 0.4977, 0.5041, 0.2575], ["O", 0.7317, 0.9144, 0.7346], ["Ga", 0.9116, 0.7474, 0.7781], ["O", 0.8052, 0.1629, 0.2198], ["Ga", 0.3796, 0.1234, 0.5182], ["Ga", 0.418, 0.6615, 0.367], ["O", 0.47, 0.1195, 0.4622], ["O", 1.0, 0.1072, 0.5677], ["Ga", 0.34, 0.0074, 0.6221], ["O", 0.5428, 0.3759, 0.4068], ["O", 0.2605, 0.357, 0.4833], ["O", 0.7761, 0.8434, 0.8823], ["O", 0.9719, 0.321, 0.5141], ["O", 0.3894, 0.2432, 0.307], ["O", 0.9072, 0.8573, 0.2955], ["Ga", 0.6183, 0.9495, 0.7771], ["O", 0.2784, 0.3539, 0.3708], ["Ga", 0.892, 0.39, 0.637], ["Y", 0.8215, 0.3053, 0.7643], ["O", 0.5947, 0.1204, 0.9076], ["Ga", 0.8482, 0.4169, 0.3326], ["Ga", 0.4094, 0.615, 0.4997], ["H", 0.095, 0.8707, 0.2217], ["H", 0.8495, 0.6215, 0.2299], ["H", 0.4611, 0.2283, 0.2079], ["H", 0.1716, 0.7913, 0.2445], ["H", 0.5263, 0.0265, 0.9093], ["H", 0.0896, 0.9247, 0.8226], ["H", 0.8642, 0.8672, 0.8681], ["H", 0.4737, 0.7207, 0.7986]]}, "structure_after_r2scan": {"lattice_angstrom": [[11.424, 0.0, 0.0], [-5.712, 9.894, 0.0], [0.0, 0.0, 26.228]], "sites_fractional": [["W", 0.0869, 0.6272, 0.0623], ["Se", 0.7534, 0.2941, 0.9986], ["Se", 0.7539, 0.2945, 0.1264], ["W", 0.2506, 0.9581, 0.0624], ["Se", 0.9193, 0.6273, 0.9989], ["Se", 0.9204, 0.6264, 0.1259], ["W", 0.0872, 0.1276, 0.0625], ["Se", 0.7511, 0.7928, 1.0], ["Se", 0.7534, 0.7938, 0.1275], ["W", 0.2533, 0.461, 0.0631], ["Se", 0.919, 0.126, 0.999], ["Se", 0.9223, 0.1282, 0.126], ["W", 0.4201, 0.7939, 0.0637], ["Se", 0.0868, 0.4602, 0.9989], ["Se", 0.0854, 0.4605, 0.1261], ["W", 0.4187, 0.2942, 0.0627], ["Se", 0.0847, 0.9594, 0.9988], ["Se", 0.0856, 0.9602, 0.1263], ["W", 0.5858, 0.6273, 0.0639], ["Se", 0.2533, 0.295, 0.9989], ["Se", 0.2528, 0.2941, 0.1269], ["W", 0.7534, 0.9601, 0.0637], ["Se", 0.4204, 0.6279, 0.9997], ["Se", 0.4188, 0.6272, 0.1277], ["W", 0.5878, 0.1283, 0.0626], ["Se", 0.2544, 0.7935, 0.9989], ["Se", 0.2521, 0.7929, 0.1266], ["W", 0.7531, 0.4597, 0.0626], ["Se", 0.4185, 0.1268, 0.9996], ["Se", 0.4172, 0.1245, 0.1249], ["W", 0.9185, 0.7933, 0.063], ["Se", 0.586, 0.4613, 0.9993], ["Se", 0.5863, 0.4594, 0.1263], ["W", 0.9193, 0.2937, 0.0625], ["Se", 0.5871, 0.9598, 0.9999], ["Se", 0.5871, 0.9627, 0.1269], ["O", 0.7388, 0.3732, 0.6251], ["Ga", 0.0748, 0.9889, 0.5779], ["Ga", 0.671, 0.4627, 0.7909], ["O", 0.4459, 0.6038, 0.758], ["O", 0.8535, 0.7457, 0.4953], ["Ga", 0.1659, 0.581, 0.2845], ["Y", 0.0412, 0.7855, 0.3292], ["O", 0.468, 0.6698, 0.6619], ["Ga", 0.4362, 0.3959, 0.5892], ["O", 0.0156, 0.121, 0.3638], ["O", 0.6112, 0.8404, 0.2335], ["Ga", 0.6213, 0.5611, 0.3983], ["O", 0.2767, 0.7542, 0.2629], ["O", 0.4279, 0.0157, 0.5588], ["Y", 0.4231, 0.1937, 0.7396], ["O", 0.91, 0.2933, 0.3161], ["O", 0.23, 0.3857, 0.8139], ["O", 0.2969, 0.8484, 0.4461], ["O", 0.1978, 0.0246, 0.6322], ["O", 0.7374, 0.6586, 0.7883], ["O", 0.813, 0.3642, 0.3982], ["O", 0.2502, 0.9552, 0.7267], ["Ga", 0.111, 0.4664, 0.5583], ["O", 0.5134, 0.9303, 0.7242], ["O", 0.77, 0.9912, 0.3095], ["Ga", 0.921, 0.407, 0.4603], ["Ga", 0.9143, 0.7457, 0.6541], ["O", 0.5743, 0.8111, 0.8172], ["O", 0.5553, 0.2635, 0.2266], ["O", 0.5222, 0.5667, 0.8655], ["Ga", 0.1568, 0.2163, 0.5193], ["Ga", 0.1545, 0.2804, 0.76], ["Ga", 0.2273, 0.4179, 0.4247], ["Ga", 0.0986, 0.0649, 0.4112], ["Ga", 0.5333, 0.1949, 0.3004], ["Ga", 0.3223, 0.5687, 0.705], ["O", 0.9984, 0.3079, 0.6111], ["Ga", 0.3598, 0.0019, 0.4077], ["O", 0.5317, 0.0367, 0.2761], ["Ga", 0.6878, 0.3342, 0.5544], ["O", 0.0032, 0.5924, 0.475], ["O", 0.7402, 0.3321, 0.487], ["Ga", 0.6723, 0.612, 0.5187], ["O", 0.7657, 0.8751, 0.4186], ["O", 0.1314, 0.7707, 0.5467], ["Ga", 0.3882, 0.2682, 0.3758], ["O", 0.7145, 0.1773, 0.5719], ["Ga", 0.4097, 0.4771, 0.8131], ["O", 0.7546, 0.0147, 0.5212], ["Ga", 0.129, 0.2712, 0.6404], ["O", 0.5018, 0.2943, 0.5518], ["O", 0.7328, 0.3701, 0.8288], ["O", 0.1282, 0.4324, 0.2457], ["O", 0.2722, 0.9118, 0.345], ["O", 0.2138, 0.084, 0.5275], ["Y", 0.6789, 0.7286, 0.2732], ["O", 0.478, 0.7873, 0.5383], ["O", 0.1014, 0.8171, 0.2434], ["O", 0.0457, 0.6986, 0.6626], ["O", 0.2426, 0.6733, 0.7274], ["Ga", 0.5868, 0.9883, 0.5518], ["O", 0.2494, 0.3225, 0.5866], ["Ga", 0.6307, 0.2683, 0.4255], ["O", 0.9728, 0.2184, 0.761], ["Ga", 0.6088, 0.0553, 0.6678], ["Ga", 0.8787, 0.1773, 0.5571], ["O", 0.9899, 0.5242, 0.5835], ["O", 0.5766, 0.6532, 0.3511], ["O", 0.2328, 0.5818, 0.5096], ["O", 0.9579, 0.8526, 0.7131], ["Ga", 0.6752, 0.0147, 0.2492], ["O", 0.0121, 0.5788, 0.3146], ["Ga", 0.9379, 0.2315, 0.3764], ["Y", 0.6368, 0.713, 0.7145], ["O", 0.2385, 0.5945, 0.61], ["O", 0.0315, 0.8848, 0.4015], ["Ga", 0.3315, 0.859, 0.7132], ["O", 0.8028, 0.6375, 0.3829], ["Ga", 0.1484, 0.6955, 0.6081], ["O", 0.2126, 0.161, 0.7431], ["O", 0.7402, 0.6245, 0.6714], ["O", 0.508, 0.5627, 0.5545], ["O", 0.0669, 0.1778, 0.263], ["O", 0.7797, 0.1056, 0.4112], ["O", 0.0129, 0.8916, 0.8222], ["Ga", 0.8363, 0.024, 0.4617], ["O", 0.4897, 0.12, 0.666], ["Ga", 0.6568, 0.4354, 0.6679], ["O", 0.5243, 0.1437, 0.3702], ["O", 0.7123, 0.1275, 0.804], ["O", 0.6808, 0.3741, 0.7299], ["Ga", 0.6658, 0.7221, 0.8496], ["Ga", 0.8616, 0.7796, 0.4266], ["O", 0.3574, 0.6021, 0.4295], ["O", 0.9732, 0.4398, 0.7007], ["Ga", 0.9703, 0.2686, 0.251], ["Ga", 0.9396, 0.6581, 0.5308], ["Ga", 0.6185, 0.4371, 0.2503], ["O", 0.2895, 0.5587, 0.3233], ["O", 0.4597, 0.1131, 0.8025], ["Ga", 0.6054, 0.1854, 0.8422], ["O", 0.5826, 0.6139, 0.4616], ["Ga", 0.127, 0.0108, 0.7018], ["O", 0.0504, 0.3792, 0.4156], ["Ga", 0.3924, 0.8845, 0.3068], ["O", 0.2765, 0.1163, 0.413], ["O", 0.5862, 0.9297, 0.6191], ["O", 0.6908, 0.3756, 0.3033], ["Y", 0.2902, 0.3778, 0.285], ["Ga", 0.9535, 0.0308, 0.3012], ["Ga", 0.6863, 0.9446, 0.3716], ["O", 0.766, 0.606, 0.2362], ["O", 0.4824, 0.3853, 0.6549], ["Ga", 0.1933, 0.7148, 0.4868], ["O", 0.7589, 0.5331, 0.5499], ["Ga", 0.8854, 0.0946, 0.7104], ["O", 0.0224, 0.1009, 0.6705], ["O", 0.0225, 0.1043, 0.4656], ["O", 0.9406, 0.8158, 0.5906], ["O", 0.4892, 0.3883, 0.7827], ["O", 0.3178, 0.8377, 0.6392], ["O", 0.2084, 0.3865, 0.6966], ["Ga", 0.0603, 0.6149, 0.7208], ["Ga", 0.4286, 0.7472, 0.6079], ["O", 0.7808, 0.1725, 0.6889], ["O", 0.9574, 0.6148, 0.7723], ["O", 0.5012, 0.8516, 0.3572], ["O", 0.5049, 0.504, 0.259], ["O", 0.7505, 0.9299, 0.7335], ["Ga", 0.9296, 0.7579, 0.7768], ["O", 0.8078, 0.1681, 0.2214], ["Ga", 0.3936, 0.1283, 0.5176], ["Ga", 0.4258, 0.665, 0.3665], ["O", 0.4832, 0.1229, 0.462], ["O", 0.0121, 0.1122, 0.5657], ["Ga", 0.354, 0.0136, 0.6215], ["O", 0.5505, 0.3789, 0.4083], ["O", 0.2719, 0.3647, 0.4836], ["O", 0.8035, 0.8506, 0.8828], ["O", 0.983, 0.3261, 0.5138], ["O", 0.3943, 0.242, 0.307], ["O", 0.9113, 0.8574, 0.2954], ["Ga", 0.6368, 0.9637, 0.7767], ["O", 0.2876, 0.355, 0.3707], ["Ga", 0.9036, 0.3907, 0.6373], ["Y", 0.8394, 0.3193, 0.7648], ["O", 0.5909, 0.1335, 0.9073], ["Ga", 0.8552, 0.4202, 0.3317], ["Ga", 0.421, 0.6179, 0.4992], ["H", 0.103, 0.8782, 0.2177], ["H", 0.8511, 0.6217, 0.2226], ["H", 0.477, 0.221, 0.2045], ["H", 0.1824, 0.8029, 0.2409], ["H", 0.5041, 0.053, 0.9112], ["H", 0.1101, 0.9352, 0.8219], ["H", 0.8906, 0.8794, 0.8666], ["H", 0.496, 0.7353, 0.7999]]}, "definitions": "The barrier for holes is the channel's valence edge less the insulator's, and that for electrons is the insulator's conduction edge less the channel's. By our own rule, the glass's valence edge passes over one filled level for every 20 anions, which in oxides usually puts it 0.2 to 0.7 eV under the highest, and with nitrogen can put it further. Its conduction edge passes over up to as many empty levels that are spread over fewer than ten atoms.", "run_times": ["r²SCAN and HSE06 on the channel in our DFT code, 2 runs (3 to 12 atoms): 24 to 45 s each on 16 vCPUs (AMD EPYC, Intel Xeon).", "melt, quench and vibrations of the glass with PET-MAD, 6 runs (120 atoms): 2,027 to 2,249 s each on 4 vCPUs (AMD EPYC).", "r²SCAN relaxation of the glass in our DFT code, 6 runs (120 atoms): 120 to 262 s each on 16 vCPUs (AMD EPYC).", "levels of the glass in our DFT code, once with HSE06 and twice with dielectric-dependent PBE0, 6 runs (120 atoms): 415 to 576 s each on 16 vCPUs (AMD EPYC, Intel Xeon).", "melt and quench of the film with PET-MAD, 16 runs (157 atoms): 1,183 to 3,235 s each on 4 vCPUs (AMD EPYC, Intel Xeon).", "relaxation of the sheet on the film with PET-MAD and D3, 16 runs (193 atoms): 450 to 908 s each on 4 vCPUs (AMD EPYC).", "r²SCAN+rVV10 relaxation of the stack in our DFT code, 16 runs (193 atoms): 82 to 272 s each on 16 vCPUs (AMD EPYC, Intel Xeon)."]}